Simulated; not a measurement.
{"material": "amorphous Si₂₄Se₅₀Te₂₆", "nominal_atomic_percent": {"Se": 50.0, "Si": 24.0, "Te": 26.0}, "how_its_cells_were_made": "A learned potential (a NEP) cooled 6 melts of about 100 atoms (starting temperature 1200 K) at 0.7 K/ps, under 0.3 GPa, and another, PET-MAD, annealed them. VASP, in r²SCAN+rVV10 without spin, then relaxed each glass's atoms and volume at 0 K. The melts were cooled under a load, which was chosen to bring six trial glasses near their measured densities. So fast a quench leaves more disorder than a real glass has, and the composition may really crystallise or unmix.", "cells": 6, "density": {"method": "The volume that VASP's r²SCAN+rVV10 gave after the learned potential's quench.", "known_error": "It was about 4% under the measured density in 32 chalcogenide glasses and films.", "g_per_cm3": 4.0}, "thermal_conductivity": {"method": "Calculated by the harmonic theory of Allen and Feldman, in r²SCAN+rVV10 without spin, by our plane-wave PAW DFT code. That relaxed each cell's atoms again at its volume, to 0.003 eV/Å, and found its force constants by perturbation theory, at 300 eV and Γ. They were interpolated to 4×4×4 wavevectors, with the long-ranged forces of the Born charges. Those forces are left out in cells 5 and 6, where the filled and empty levels at that k-point, which may be a defect's, lie within 0.5 eV, and the levels there are smeared by 0.05 eV. A mode's diffusivity sums its couplings to the others by the heat flux, and we gave that sum's delta function a Gaussian's standard deviation of 0.4 to 0.42 meV, which is four spacings of the lower half of the modes. The modes have Bose–Einstein statistics, and the structure is frozen at every temperature. Anharmonicity, the long free paths of sound waves, any electrons' heat and a film's interfaces are left out.", "known_error": "It usually reads low, and it failed its check on changes. For about 35 chalcogenide glasses and films at room temperature, it gave a median of about 0.75 of the measured value, and 0.6 to 1.15 for eight in ten. Most bulk selenides read about 0.7, as did Ge₂Sb₂Te₅, the best-measured film, while one laboratory's films and two Te-rich glasses mostly read high. It followed the changes among bulk Ge–Ga–Se glasses, but among like tellurides it did worse than assuming none. Other temperatures are unchecked, and many such glasses soften or crystallise below 600 K.", "numerical_tests": "In tests on about ten chalcogenide cells, another k-point moved the value at 300 K by up to 4%, and the recommended 500 eV by about 1% at most. Leaving out the Born charges' forces lowered it by 2 to 6%. VASP's force constants, with our own sum, gave 7% more in one cell. Twice the atoms moved GeSe₂'s by −1 ± 3%.", "cautions": ["Some of these results are doubtful; see the notes after them."], "at_300_k_w_per_m_k": 0.126, "its_standard_error_over_the_cells": 0.005, "by_cell_at_300_k_w_per_m_k": {"1": 0.135, "2": 0.144, "3": 0.129, "4": 0.115, "5": 0.115, "6": 0.116}, "thermal_diffusivity_at_300_k_mm2_per_s": 0.11, "by_temperature_w_per_m_k": {"100 K": 0.11, "150 K": 0.117, "200 K": 0.121, "250 K": 0.124, "300 K": 0.126, "400 K": 0.128, "500 K": 0.129, "600 K": 0.129}, "notes_on_the_results": {"cautions": ["In cells 2, 4, 5 and 6, some interpolated modes away from Γ are imaginary, and are left out.", "In cell 5, halving or doubling the Gaussian changes the value at 300 K by 11%."]}}, "minimum_thermal_conductivity": {"method": "Cahill and Pohl's formula, for comparison, with the speeds of sound from Voigt's averages of VASP's r²SCAN+rVV10 elastic constants. For those a learned potential proposed how the ions follow a strain.", "known_error": "It reads high. For about 35 chalcogenides, the value at 300 K was a median 1.3 times the measured one, and 1.1 to 2.1 for eight in ten. Such cells' Young's moduli average about 14% under the measured ones, so the speeds are probably a little low.", "longitudinal_and_transverse_speeds_km_per_s": [2.05, 1.1], "at_300_k_w_per_m_k": 0.23, "at_high_temperature_w_per_m_k": 0.23}, "thermodynamics": {"method": "Our harmonic sums over the same r²SCAN+rVV10 modes of our DFT code, at constant volume.", "known_error": "They weren't checked against measurements. They leave out anharmonicity, expansion, the glass transition and the configurational entropy.", "heat_capacity_j_per_g_k": {"100 K": 0.2, "150 K": 0.238, "200 K": 0.262, "250 K": 0.277, "300 K": 0.287, "400 K": 0.297, "500 K": 0.303, "600 K": 0.306}, "vibrational_entropy_at_300_k_j_per_k_and_mole_of_atoms": 39.5, "zero_point_energy_mev_per_atom": 33.2}, "vibrations": {"method": "Our sums over the same harmonic r²SCAN+rVV10 modes and Allen–Feldman diffusivities of our DFT code, with the cells pooled. A participation ratio is 1 where all atoms share a mode's energy equally.", "known_error": "They weren't checked against measurements. In four cells of various glasses, VASP's wavenumbers agreed within about 5 cm⁻¹ (root mean square). So small a cell describes the lowest band poorly, and overstates a localised mode's participation ratio.", "columns": ["per cent of the modes", "their mean diffusivity in mm²/s", "per cent of the conductivity at 300 K", "their mean participation ratio at Γ", "per cent of the infrared intensity at Γ, by the Born charges of cells 1, 2, 3 and 4"], "by_wavenumber_per_cm": {"0 to 50": [17.9, 0.279, 49.7, 0.36, 0.9], "50 to 100": [23.4, 0.129, 29.9, 0.35, 2.3], "100 to 150": [15.0, 0.064, 9.4, 0.26, 3.0], "150 to 200": [10.8, 0.022, 2.2, 0.11, 3.0], "200 to 250": [8.5, 0.011, 0.8, 0.08, 1.9], "250 to 300": [0.4, 0.001, 0.0, 0.03, 0.6], "300 to 350": [3.4, 0.01, 0.3, 0.04, 9.9], "350 to 400": [6.6, 0.066, 3.3, 0.1, 48.3], "400 to 450": [6.8, 0.058, 2.8, 0.12, 18.6], "450 to 500": [6.7, 0.036, 1.6, 0.1, 11.3], "500 to 550": [0.3, 0.002, 0.0, 0.04, 0.1]}}, "dielectric_response": {"method": "Perturbation theory in r²SCAN+rVV10 by our DFT code, on one shifted k-point, with the ions' part from the harmonic modes at Γ. One soft mode can dominate that part in a cell, so these are medians over cells 1, 2, 3 and 4.", "known_error": "These weren't checked against measurements, and defect levels in a quenched cell's gap can inflate them. In 99 chalcogenide cells the electronic constant was a median 6% above that of a method in VASP, and the static one 9%. In cell 1, the program warned that the k-points may be too few for this response.", "electronic_dielectric_constant": 6.59, "static_dielectric_constant": 9.3, "mean_born_charges_e": {"Se": -1.19, "Si": 2.31, "Te": 0.18}}, "run_times": ["r²SCAN+rVV10 relaxation, perturbation theory with a field and Allen–Feldman sums in our DFT code, 4 runs (100 atoms): 1,004 to 1,214 s each on 16 vCPUs (AMD EPYC).", "r²SCAN+rVV10 relaxation, perturbation theory and Allen–Feldman sums in our DFT code, 2 runs (100 atoms): 1,039 to 1,209 s each on 16 vCPUs (AMD EPYC)."]}